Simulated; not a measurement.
{"material": "amorphous Hf₀.₉Lu₀.₁O₁.₉₅ on Si", "family": "amorphous insulators on silicon, germanium and other cubic channels", "design": {"channel": "Si", "host": "Hf", "guest": "Lu", "share": 0.1, "nitrogen": 0}, "what": "one periodic stack of amorphous Hf₀.₉Lu₀.₁O₁.₉₅ and Si(001), with two interfaces", "formula": "Hf34Lu4O90Si88", "method": "A stack is periodic, with two abrupt interfaces on Si(001), and has no native oxide, interlayer, hydrogen or fixed charge. The insulator has just enough extra anions to take the electrons of the faces' cut bonds. The insulator was melted and quenched between the faces by the learned potential PET-MAD, with every mass set to 25 u, under restraints that keep the channel whole, its back bonds free of anions, the anions apart and the film unpolarised. Then r²SCAN relaxed it for up to about eight steps at one k-point, with the channel's inner planes held, and lined up the two sides by the potentials at their atoms. The insulator's edges are medians over 6 cells of the glass alone, which PET-MAD quenched and r²SCAN relaxed. They are from PBE0 with 1/ε∞ of exact exchange, in one snapshot of PET-MAD's zero-point and 300 K vibrations. The channel's edges are HSE06's at r²SCAN's lattice, with the valence edge raised as spin–orbit coupling raises r²SCAN's. The code is our DFT code, but for the channel's lattice and spin–orbit shift and the glass's ε∞, which are VASP's.", "check_against_measurements": {"summary": "This method failed its check, against internal photoemission from one group on 12 channels and photoemission from seven groups on silicon. Between channels, a change in the insulator's conduction edge over the channel's valence edge was 0.68 eV off (root mean square), where 0.5 was allowed and predicting no change gives 0.70. A change of insulator was 0.69 eV off for electrons, against 0.64, and 0.87 for holes, against 0.92. Without silica, both were about twice as far off as predicting no change. Against internal photoemission, the conduction edges of insulators other than silica lay 0.5 eV too low on silicon, on average, and 0.5 eV too high on germanium. Barriers for holes were 0.7 eV too high on average, and Al₂O₃'s and HfO₂'s on silicon 0.9 to 2.3 eV too high. Nine of the alloy channels weren't compared, SiGe among them. The channel's gap, which the barrier for electrons subtracts, is unchecked, as are the density, the permittivity and the bonds.", "properties": {}}, "caveats": ["The potential feels no long-range field, and it sets where the ions near the interface end up, and so the interface's dipole. Melting eight pairs again in r²SCAN moved their mean barriers by up to 0.7 eV, and the standard errors leave that out.", "A stack has a gap if r²SCAN gives it over 0.3 eV at its one k-point. The others are averaged in, and the mean is unsound if they are the majority.", "By our own rule, a cell is partly crystallised if its cations' strongest Bragg peak is over half a perfect crystal's. Glassy ones have 0.15 to 0.4 of it, and some lie between.", "The hybrid's gaps of these glasses can miss those of real films by about 2 eV either way. Silica's is 9.9 eV against a measured 8.9 (Afanas'ev and Stesmans, 2000)."], "against_photoemission": "This very pair wasn't compared. In the check's HfO₂ on Si, the insulator's conduction edge over the channel's valence edge is 0.65 eV below the median of 3 series of measurements (whose values span 0.1 eV), and the barrier for holes is 1.12 eV above the median of 6 series of measurements (whose values span 0.6 eV). In the check's Hf₀.₉Si₀.₁O₂ on Si, the insulator's conduction edge over the channel's valence edge is 0.25 eV below one group's measured value, and the barrier for holes is 0.63 eV above one group's measured value. This design may miss by another amount.", "this_stack": {"electron_barrier_ev": 1.219, "hole_barrier_ev": 3.851, "r2scan_gap_at_one_k_point_ev": 1.109}, "mean_of_all_stacks": {"electron_barrier_ev": 1.432, "hole_barrier_ev": 3.639, "percent_with_a_gap": 100.0}, "partly_crystallised": false, "strongest_bragg_peak_of_the_cations": 0.382, "mean_atom_of_the_channel_faces": {"bonds_to_insulator_anions": 2.0, "bonds_to_insulator_cations": 0.0, "bonds_along_the_face": 0.0, "share_with_under_four_bonds": 0.0}, "largest_force_left_ev_angstrom": 0.262, "quench_ps": 14.1, "structure_from_learned_potential": {"lattice_angstrom": [[10.88, 0.0, 0.0], [0.0, 10.88, 0.0], [0.0, 0.0, 30.15]], "sites_fractional": [["Si", 0.9713, 0.9705, 0.45], ["Si", 0.2649, 0.2672, 0.4526], ["Si", 0.9978, 0.4806, 0.4553], ["Si", 0.2609, 0.7749, 0.4498], ["Si", 0.4831, 0.9687, 0.4541], ["Si", 0.7842, 0.276, 0.4552], ["Si", 0.4831, 0.4688, 0.4557], ["Si", 0.7579, 0.7714, 0.4508], ["Si", 0.1281, 0.374, 0.4055], ["Si", 0.3766, 0.1208, 0.4109], ["Si", 0.1223, 0.8779, 0.4038], ["Si", 0.3761, 0.622, 0.4109], ["Si", 0.6308, 0.3723, 0.4095], ["Si", 0.8727, 0.1242, 0.4078], ["Si", 0.6246, 0.8775, 0.4036], ["Si", 0.8772, 0.6238, 0.4113], ["Si", 1.0, 0.2476, 0.3617], ["Si", 0.2511, 0.0041, 0.3615], ["Si", 0.9982, 0.7461, 0.3617], ["Si", 0.2521, 0.5027, 0.3619], ["Si", 0.5023, 0.2471, 0.3638], ["Si", 0.7491, 0.0043, 0.3604], ["Si", 0.4982, 0.7458, 0.362], ["Si", 0.7511, 0.5013, 0.3633], ["Si", 0.125, 0.125, 0.3157], ["Si", 0.375, 0.375, 0.3157], ["Si", 0.125, 0.625, 0.3157], ["Si", 0.375, 0.875, 0.3157], ["Si", 0.625, 0.125, 0.3157], ["Si", 0.875, 0.375, 0.3157], ["Si", 0.625, 0.625, 0.3157], ["Si", 0.875, 0.875, 0.3157], ["Si", 0.0, 0.0, 0.2706], ["Si", 0.25, 0.25, 0.2706], ["Si", 0.0, 0.5, 0.2706], ["Si", 0.25, 0.75, 0.2706], ["Si", 0.5, 0.0, 0.2706], ["Si", 0.75, 0.25, 0.2706], ["Si", 0.5, 0.5, 0.2706], ["Si", 0.75, 0.75, 0.2706], ["Si", 0.125, 0.375, 0.2255], ["Si", 0.375, 0.125, 0.2255], ["Si", 0.125, 0.875, 0.2255], ["Si", 0.375, 0.625, 0.2255], ["Si", 0.625, 0.375, 0.2255], ["Si", 0.875, 0.125, 0.2255], ["Si", 0.625, 0.875, 0.2255], ["Si", 0.875, 0.625, 0.2255], ["Si", 0.0, 0.25, 0.1804], ["Si", 0.25, 0.0, 0.1804], ["Si", 0.0, 0.75, 0.1804], ["Si", 0.25, 0.5, 0.1804], ["Si", 0.5, 0.25, 0.1804], ["Si", 0.75, 0.0, 0.1804], ["Si", 0.5, 0.75, 0.1804], ["Si", 0.75, 0.5, 0.1804], ["Si", 0.125, 0.125, 0.1353], ["Si", 0.375, 0.375, 0.1353], ["Si", 0.125, 0.625, 0.1353], ["Si", 0.375, 0.875, 0.1353], ["Si", 0.625, 0.125, 0.1353], ["Si", 0.875, 0.375, 0.1353], ["Si", 0.625, 0.625, 0.1353], ["Si", 0.875, 0.875, 0.1353], ["Si", 0.0048, 0.9997, 0.0892], ["Si", 0.243, 0.2537, 0.0903], ["Si", 0.0039, 0.4969, 0.0881], ["Si", 0.2498, 0.7491, 0.0877], ["Si", 0.4957, 0.0034, 0.0896], ["Si", 0.7524, 0.2501, 0.0886], ["Si", 0.4998, 0.4983, 0.0913], ["Si", 0.7489, 0.7541, 0.0932], ["Si", 0.1315, 0.3754, 0.0391], ["Si", 0.3585, 0.1231, 0.0459], ["Si", 0.1312, 0.8799, 0.0409], ["Si", 0.374, 0.615, 0.0444], ["Si", 0.6269, 0.3806, 0.0452], ["Si", 0.8839, 0.1276, 0.0437], ["Si", 0.6327, 0.8838, 0.0479], ["Si", 0.8725, 0.6297, 0.0495], ["Si", 0.0193, 0.2344, 0.9947], ["Si", 0.2272, 0.0265, 0.9893], ["Si", 0.9798, 0.7663, 0.0044], ["Si", 0.2879, 0.4676, 0.9913], ["Si", 0.4805, 0.26, 0.0085], ["Si", 0.7815, 0.9797, 0.0003], ["Si", 0.5186, 0.7386, 0.0101], ["Si", 0.7248, 0.5404, 0.0033], ["Hf", 0.0241, 0.2347, 0.6389], ["O", 0.2223, 0.0575, 0.813], ["Hf", 0.866, 0.5897, 0.8182], ["O", 0.1976, 0.2735, 0.8833], ["O", 0.5895, 0.246, 0.5779], ["O", 0.068, 0.2278, 0.7037], ["Hf", 0.5476, 0.9232, 0.6923], ["Hf", 0.4508, 0.2547, 0.7093], ["O", 0.505, 0.5307, 0.7336], ["O", 0.6818, 0.1069, 0.8521], ["O", 0.002, 0.5279, 0.8803], ["O", 0.5572, 0.5801, 0.5996], ["O", 0.0253, 0.923, 0.7621], ["O", 0.9309, 0.7111, 0.7697], ["O", 0.4614, 0.225, 0.8878], ["Hf", 0.113, 0.7432, 0.7522], ["O", 0.6949, 0.0216, 0.6905], ["O", 0.675, 0.7899, 0.5836], ["Lu", 0.1493, 0.3679, 0.5456], ["O", 0.7091, 0.3044, 0.804], ["O", 0.6438, 0.7474, 0.8234], ["Hf", 0.2692, 0.0336, 0.6621], ["O", 0.4943, 0.0795, 0.8052], ["O", 0.9276, 0.2962, 0.8568], ["O", 0.5332, 0.8828, 0.7612], ["O", 0.1933, 0.8564, 0.6516], ["O", 0.9944, 0.0764, 0.8307], ["Hf", 0.3119, 0.7476, 0.6161], ["Lu", 0.0902, 0.4131, 0.7336], ["Hf", 0.579, 0.5954, 0.8566], ["O", 0.8374, 0.0696, 0.5726], ["Hf", 0.298, 0.7191, 0.8299], ["O", 0.7944, 0.5065, 0.9585], ["O", 0.746, 0.2308, 0.5036], ["O", 0.2959, 0.3942, 0.7134], ["Hf", 0.5256, 0.5662, 0.6658], ["O", 0.5483, 0.9804, 0.5029], ["O", 0.4422, 0.8198, 0.9747], ["Hf", 0.7664, 0.2437, 0.5692], ["O", 0.1175, 0.0794, 0.6195], ["O", 0.9423, 0.9444, 0.6754], ["O", 0.4917, 0.43, 0.8506], ["O", 0.2096, 0.5794, 0.7606], ["Hf", 0.0136, 0.8157, 0.6391], ["Lu", 0.1509, 0.073, 0.8799], ["O", 0.2635, 0.482, 0.8412], ["O", 0.3234, 0.2109, 0.6546], ["O", 0.8881, 0.1358, 0.7546], ["O", 0.8434, 0.2598, 0.6373], ["O", 0.7325, 0.437, 0.5758], ["O", 0.9928, 0.4778, 0.7937], ["O", 0.7389, 0.5784, 0.7664], ["O", 0.1215, 0.3859, 0.6261], ["O", 0.0663, 0.5126, 0.5044], ["Hf", 0.5622, 0.8205, 0.5357], ["O", 0.1181, 0.1278, 0.9748], ["O", 0.0411, 0.6939, 0.694], ["O", 0.8927, 0.7381, 0.8593], ["O", 0.7872, 0.9534, 0.8017], ["Lu", 0.7579, 0.3567, 0.6885], ["O", 0.8776, 0.8683, 0.9895], ["O", 0.4238, 0.2983, 0.7766], ["Hf", 0.5473, 0.2533, 0.8262], ["O", 0.3705, 0.3712, 0.463], ["Hf", 0.0534, 0.6969, 0.5382], ["Hf", 0.3455, 0.3769, 0.8946], ["O", 0.5519, 0.9524, 0.8951], ["O", 0.6633, 0.7324, 0.4905], ["O", 0.8927, 0.3774, 0.4658], ["Hf", 0.5358, 0.417, 0.5665], ["O", 0.8723, 0.8633, 0.4677], ["O", 0.7063, 0.2859, 0.9113], ["O", 0.0295, 0.0275, 0.4948], ["O", 0.0332, 0.7029, 0.9598], ["O", 0.7398, 0.794, 0.7228], ["O", 0.9584, 0.3003, 0.9523], ["O", 0.2445, 0.7462, 0.894], ["O", 0.7471, 0.0344, 0.9525], ["O", 0.3924, 0.356, 0.9781], ["O", 0.2166, 0.034, 0.726], ["O", 0.7112, 0.5456, 0.6703], ["O", 0.5237, 0.7377, 0.6917], ["Hf", 0.8295, 0.1752, 0.8182], ["O", 0.8849, 0.6435, 0.5489], ["Hf", 0.6202, 0.127, 0.9198], ["O", 0.0174, 0.864, 0.5729], ["O", 0.9167, 0.4611, 0.7067], ["Hf", 0.088, 0.3912, 0.8429], ["Hf", 0.0835, 0.1157, 0.7637], ["O", 0.8686, 0.6962, 0.6406], ["Hf", 0.3006, 0.3983, 0.6406], ["O", 0.4124, 0.9211, 0.6431], ["Hf", 0.755, 0.6245, 0.5933], ["Hf", 0.3629, 0.4764, 0.7731], ["Hf", 0.846, 0.3953, 0.9109], ["Hf", 0.595, 0.6953, 0.7569], ["O", 0.4907, 0.3833, 0.6558], ["O", 0.127, 0.286, 0.7876], ["O", 0.6174, 0.6397, 0.9891], ["O", 0.2745, 0.989, 0.9377], ["Hf", 0.8562, 0.638, 0.7074], ["O", 0.3401, 0.4007, 0.5757], ["O", 0.4344, 0.063, 0.7137], ["O", 0.622, 0.2574, 0.7178], ["O", 0.2031, 0.2388, 0.5001], ["O", 0.538, 0.1596, 0.9758], ["O", 0.3763, 0.8634, 0.4658], ["O", 0.5334, 0.487, 0.506], ["Hf", 0.0053, 0.0507, 0.5583], ["Hf", 0.6026, 0.9389, 0.8284], ["O", 0.2628, 0.4952, 0.9389], ["O", 0.1121, 0.7419, 0.8227], ["Hf", 0.9569, 0.8865, 0.8249], ["O", 0.4012, 0.7746, 0.5615], ["O", 0.3947, 0.8747, 0.8388], ["Hf", 0.3531, 0.9841, 0.7753], ["O", 0.046, 0.9028, 0.885], ["O", 0.1749, 0.7426, 0.4922], ["O", 0.3399, 0.5885, 0.6484], ["O", 0.2826, 0.8123, 0.7671], ["O", 0.1522, 0.6731, 0.5923], ["Hf", 0.8316, 0.964, 0.7267], ["O", 0.0067, 0.2437, 0.5669], ["Hf", 0.4012, 0.8514, 0.9133], ["O", 0.4498, 0.6307, 0.8033], ["O", 0.4746, 0.6832, 0.8962], ["O", 0.7467, 0.5214, 0.8654], ["Hf", 0.0576, 0.7129, 0.8962]]}, "structure_after_r2scan": {"lattice_angstrom": [[10.88, 0.0, 0.0], [0.0, 10.88, 0.0], [0.0, 0.0, 30.15]], "sites_fractional": [["Si", 0.9691, 0.967, 0.4516], ["Si", 0.2626, 0.2648, 0.4483], ["Si", 0.9949, 0.4773, 0.4527], ["Si", 0.2602, 0.7725, 0.4501], ["Si", 0.4842, 0.9645, 0.4532], ["Si", 0.7826, 0.273, 0.4557], ["Si", 0.4785, 0.467, 0.4543], ["Si", 0.7556, 0.7668, 0.4493], ["Si", 0.1262, 0.3734, 0.4031], ["Si", 0.3777, 0.1173, 0.4103], ["Si", 0.1218, 0.8778, 0.4051], ["Si", 0.374, 0.6209, 0.4108], ["Si", 0.6303, 0.3717, 0.4102], ["Si", 0.8725, 0.1219, 0.4091], ["Si", 0.6241, 0.8753, 0.4026], ["Si", 0.8765, 0.6222, 0.4105], ["Si", 0.9973, 0.2453, 0.3612], ["Si", 0.2503, 0.0021, 0.3613], ["Si", 0.9985, 0.7463, 0.3618], ["Si", 0.2517, 0.5026, 0.3609], ["Si", 0.5027, 0.2464, 0.3636], ["Si", 0.7494, 0.0037, 0.3604], ["Si", 0.4966, 0.7447, 0.3615], ["Si", 0.7504, 0.4994, 0.3629], ["Si", 0.125, 0.125, 0.3157], ["Si", 0.375, 0.375, 0.3157], ["Si", 0.125, 0.625, 0.3157], ["Si", 0.375, 0.875, 0.3157], ["Si", 0.625, 0.125, 0.3157], ["Si", 0.875, 0.375, 0.3157], ["Si", 0.625, 0.625, 0.3157], ["Si", 0.875, 0.875, 0.3157], ["Si", 0.0, 0.0, 0.2706], ["Si", 0.25, 0.25, 0.2706], ["Si", 0.0, 0.5, 0.2706], ["Si", 0.25, 0.75, 0.2706], ["Si", 0.5, 0.0, 0.2706], ["Si", 0.75, 0.25, 0.2706], ["Si", 0.5, 0.5, 0.2706], ["Si", 0.75, 0.75, 0.2706], ["Si", 0.125, 0.375, 0.2255], ["Si", 0.375, 0.125, 0.2255], ["Si", 0.125, 0.875, 0.2255], ["Si", 0.375, 0.625, 0.2255], ["Si", 0.625, 0.375, 0.2255], ["Si", 0.875, 0.125, 0.2255], ["Si", 0.625, 0.875, 0.2255], ["Si", 0.875, 0.625, 0.2255], ["Si", 0.0, 0.25, 0.1804], ["Si", 0.25, 0.0, 0.1804], ["Si", 0.0, 0.75, 0.1804], ["Si", 0.25, 0.5, 0.1804], ["Si", 0.5, 0.25, 0.1804], ["Si", 0.75, 0.0, 0.1804], ["Si", 0.5, 0.75, 0.1804], ["Si", 0.75, 0.5, 0.1804], ["Si", 0.125, 0.125, 0.1353], ["Si", 0.375, 0.375, 0.1353], ["Si", 0.125, 0.625, 0.1353], ["Si", 0.375, 0.875, 0.1353], ["Si", 0.625, 0.125, 0.1353], ["Si", 0.875, 0.375, 0.1353], ["Si", 0.625, 0.625, 0.1353], ["Si", 0.875, 0.875, 0.1353], ["Si", 0.002, 0.0029, 0.0885], ["Si", 0.2453, 0.2511, 0.0889], ["Si", 0.0029, 0.4967, 0.0878], ["Si", 0.2486, 0.7505, 0.0878], ["Si", 0.4962, 0.003, 0.0889], ["Si", 0.7519, 0.2504, 0.0884], ["Si", 0.4962, 0.5016, 0.0919], ["Si", 0.7488, 0.7534, 0.092], ["Si", 0.13, 0.3741, 0.0381], ["Si", 0.3628, 0.1224, 0.0425], ["Si", 0.1291, 0.8815, 0.0407], ["Si", 0.3712, 0.6172, 0.0437], ["Si", 0.6227, 0.3827, 0.0471], ["Si", 0.8793, 0.1276, 0.0408], ["Si", 0.6301, 0.8823, 0.0463], ["Si", 0.8705, 0.6262, 0.0474], ["Si", 0.0189, 0.2341, 0.9927], ["Si", 0.2253, 0.0245, 0.9882], ["Si", 0.9776, 0.7679, 0.0046], ["Si", 0.2845, 0.4696, 0.9913], ["Si", 0.4828, 0.2669, 0.0065], ["Si", 0.7772, 0.9763, 0.9981], ["Si", 0.5152, 0.7384, 0.0082], ["Si", 0.7165, 0.5365, 0.0032], ["Hf", 0.0138, 0.2346, 0.6383], ["O", 0.2065, 0.0677, 0.8145], ["Hf", 0.853, 0.6079, 0.8162], ["O", 0.1913, 0.2861, 0.8803], ["O", 0.5706, 0.2374, 0.575], ["O", 0.0341, 0.2348, 0.7053], ["Hf", 0.5482, 0.9264, 0.6922], ["Hf", 0.4291, 0.2558, 0.7043], ["O", 0.4889, 0.538, 0.7302], ["O", 0.6628, 0.0971, 0.847], ["O", 0.9967, 0.5351, 0.8816], ["O", 0.5461, 0.5751, 0.5963], ["O", 0.0105, 0.9436, 0.7665], ["O", 0.9009, 0.7342, 0.7632], ["O", 0.4564, 0.2251, 0.8859], ["Hf", 0.0846, 0.7634, 0.7445], ["O", 0.7065, 0.0189, 0.6991], ["O", 0.6738, 0.78, 0.5809], ["Lu", 0.1399, 0.3561, 0.5405], ["O", 0.6915, 0.2959, 0.7965], ["O", 0.6338, 0.7416, 0.8204], ["Hf", 0.2532, 0.0354, 0.6631], ["O", 0.4782, 0.0754, 0.8024], ["O", 0.9293, 0.3207, 0.8511], ["O", 0.5155, 0.8759, 0.7571], ["O", 0.1995, 0.8411, 0.6578], ["O", 0.975, 0.0873, 0.8388], ["Hf", 0.3488, 0.7628, 0.6265], ["Lu", 0.075, 0.4382, 0.7285], ["Hf", 0.57, 0.5912, 0.8549], ["O", 0.8212, 0.062, 0.5741], ["Hf", 0.2738, 0.7154, 0.8203], ["O", 0.7694, 0.484, 0.957], ["O", 0.7462, 0.2293, 0.505], ["O", 0.2802, 0.4016, 0.7108], ["Hf", 0.5198, 0.552, 0.6623], ["O", 0.5516, 0.975, 0.5021], ["O", 0.4372, 0.8155, 0.9714], ["Hf", 0.7472, 0.2369, 0.571], ["O", 0.0941, 0.0637, 0.6259], ["O", 0.9629, 0.8593, 0.6915], ["O", 0.4837, 0.4263, 0.8476], ["O", 0.2088, 0.5958, 0.7633], ["Hf", 0.0325, 0.7656, 0.6364], ["Lu", 0.1416, 0.0843, 0.884], ["O", 0.2604, 0.4956, 0.8406], ["O", 0.2926, 0.2131, 0.6535], ["O", 0.8748, 0.1517, 0.7624], ["O", 0.834, 0.2475, 0.6395], ["O", 0.7187, 0.4271, 0.5742], ["O", 0.9894, 0.5089, 0.7917], ["O", 0.7252, 0.5802, 0.7656], ["O", 0.0973, 0.3937, 0.629], ["O", 0.0651, 0.5091, 0.5015], ["Hf", 0.5583, 0.8137, 0.5339], ["O", 0.1182, 0.128, 0.9708], ["O", 0.0415, 0.6322, 0.6981], ["O", 0.8844, 0.7465, 0.8606], ["O", 0.7748, 0.9357, 0.8005], ["Lu", 0.787, 0.2666, 0.7103], ["O", 0.8767, 0.8677, 0.9868], ["O", 0.4131, 0.2982, 0.7721], ["Hf", 0.5311, 0.248, 0.8222], ["O", 0.3671, 0.3677, 0.4609], ["Hf", 0.0516, 0.6875, 0.5377], ["Hf", 0.3402, 0.3816, 0.8947], ["O", 0.5372, 0.9493, 0.892], ["O", 0.6591, 0.7253, 0.4884], ["O", 0.8927, 0.3736, 0.4658], ["Hf", 0.5181, 0.4104, 0.5655], ["O", 0.8683, 0.859, 0.4672], ["O", 0.7347, 0.2607, 0.8951], ["O", 0.0212, 0.0169, 0.4988], ["O", 0.0351, 0.7041, 0.9601], ["O", 0.7061, 0.7837, 0.7151], ["O", 0.9607, 0.2996, 0.9489], ["O", 0.2368, 0.7364, 0.887], ["O", 0.7366, 0.0235, 0.9493], ["O", 0.3906, 0.3601, 0.9762], ["O", 0.1989, 0.055, 0.7268], ["O", 0.6982, 0.5516, 0.6666], ["O", 0.4935, 0.7451, 0.6752], ["Hf", 0.8151, 0.1924, 0.8275], ["O", 0.8816, 0.6324, 0.5476], ["Hf", 0.6166, 0.121, 0.9155], ["O", 0.0089, 0.8502, 0.577], ["O", 0.8835, 0.4405, 0.7113], ["Hf", 0.0874, 0.4117, 0.8392], ["Hf", 0.0673, 0.1361, 0.766], ["O", 0.8738, 0.6703, 0.6383], ["Hf", 0.2774, 0.4111, 0.6372], ["O", 0.4102, 0.9447, 0.6421], ["Hf", 0.7489, 0.6127, 0.5916], ["Hf", 0.3499, 0.4776, 0.7706], ["Hf", 0.851, 0.3998, 0.9087], ["Hf", 0.5798, 0.6904, 0.7554], ["O", 0.4646, 0.3797, 0.6482], ["O", 0.124, 0.3089, 0.7841], ["O", 0.6153, 0.6401, 0.9874], ["O", 0.2706, 0.9834, 0.9366], ["Hf", 0.8388, 0.6157, 0.7037], ["O", 0.3189, 0.3956, 0.5723], ["O", 0.4226, 0.0642, 0.7132], ["O", 0.6006, 0.2652, 0.7065], ["O", 0.1951, 0.2332, 0.4946], ["O", 0.5572, 0.1883, 0.9706], ["O", 0.3784, 0.8586, 0.4664], ["O", 0.5219, 0.485, 0.5058], ["Hf", 0.9887, 0.0353, 0.5621], ["Hf", 0.5842, 0.9324, 0.8258], ["O", 0.2562, 0.4987, 0.9389], ["O", 0.0885, 0.7559, 0.8168], ["Hf", 0.9507, 0.8987, 0.8293], ["O", 0.4, 0.7817, 0.5657], ["O", 0.3837, 0.8662, 0.8339], ["Hf", 0.3315, 0.9906, 0.7745], ["O", 0.0474, 0.906, 0.8873], ["O", 0.1757, 0.7406, 0.4933], ["O", 0.3306, 0.586, 0.6467], ["O", 0.2581, 0.8244, 0.7612], ["O", 0.1383, 0.6585, 0.594], ["Hf", 0.8289, 0.9198, 0.7337], ["O", 0.0106, 0.2275, 0.5681], ["Hf", 0.3916, 0.8392, 0.9099], ["O", 0.439, 0.6294, 0.802], ["O", 0.4789, 0.6756, 0.8981], ["O", 0.7427, 0.5227, 0.8621], ["Hf", 0.0525, 0.7165, 0.897]]}, "definitions": "The barrier for holes is the channel's valence edge less the insulator's, and that for electrons is the insulator's conduction edge less the channel's. By our own rule, the glass's valence edge passes over one filled level for every 20 anions, which in oxides usually puts it 0.2 to 0.7 eV under the highest, and with nitrogen can put it further. Its conduction edge passes over up to as many empty levels that are spread over fewer than ten atoms.", "run_times": ["r²SCAN and HSE06 on the channel's crystal in our DFT code (8 atoms): 26 s on 16 vCPUs (Intel Xeon).", "melt, quench and vibrations of the glass with PET-MAD, 6 runs (106 atoms): 2,102 to 2,278 s each on 4 vCPUs (AMD EPYC).", "r²SCAN relaxation of the glass in our DFT code, 6 runs (106 atoms): 373 to 878 s each on 16 vCPUs (AMD EPYC, Intel Xeon).", "levels of the glass in our DFT code, once with HSE06 and twice with dielectric-dependent PBE0, 6 runs (106 atoms): 499 to 894 s each on 16 vCPUs (AMD EPYC, Intel Xeon).", "melt and quench of the insulator on the channel with PET-MAD, 10 runs (216 atoms): 891 to 3,690 s each on 16 vCPUs (AMD EPYC).", "r²SCAN relaxation of the stack in our DFT code, 10 runs (216 atoms): 220 to 406 s each on 16 vCPUs (Intel Xeon)."]}